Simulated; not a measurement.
{"formula": "FeHfSbO6", "space_group": "P4_2nm", "property": "refractive index and optical absorption", "method": {"name": "r²SCAN+U by independent particles, moved to HSE06's gap, without excitons, local fields, phonons or spin–orbit coupling", "program": "dft", "known_error": "We have no test on magnets, and in our tests on 54 other crystals with direct gaps over 1.2 eV, it missed the refractive index measured below the gap by 3% on average."}, "notes": ["In a magnet one shift for all transitions is crude, and those within an ion's own shell, which colour many such crystals, are missing. If p, d or f levels of Sb form a band edge, spin–orbit coupling mixes them, which can brighten a weak or forbidden transition, though not one that parity forbids.", "The onsets share the error of HSE06's gap. In our tests on 44 magnetic insulators of 3d metals, HSE06 missed the measured gap, mostly an edge of absorption, by 0.7 eV on average, and was usually too wide.", "The remaining notes are on the crystal's structure and ground state.", "In our tests on oxides, the gap in r²SCAN with a U missed measured ones by 0.5 eV on average, and was about as often too wide as too narrow.", "r²SCAN+U can choose the wrong magnetic order, or give one to a crystal that really has none."], "caution": "Some of these results are doubtful; see the notes after them.", "structure": {"cell": {"a": 4.722, "c": 9.38}, "sites": [["Fe", "2a", 0, 0, 0], ["Hf", "2a", 0, 0, 0.3309], ["Sb", "2a", 0, 0, 0.6662], ["O", "4c", 0.1892, 0.1892, 0.8293], ["O", "4c", 0.1957, 0.1957, 0.5063], ["O", "4c", 0.2018, 0.2018, 0.1645]], "relaxed_in": "r²SCAN+U (U = 2.5 eV on Fe)", "starting_structure": "a guess, made by putting other elements into another crystal's structure, and relaxing or resizing it with learned potentials"}, "values": {"refractive_index_at_long_wavelengths": 2.06, "electronic_permittivity": 4.23, "refractive_index_at_589_nm": 2.11, "refractive_index_at_589_nm_by_polarisation": {"across c": 2.08, "along c": 2.19}, "birefringence_at_long_wavelengths": 0.106, "birefringence_at_589_nm": 0.11, "abbe_number": 25, "onset_of_direct_absorption_at_1_per_μm_eV": 3.87, "onset_above_band_gap_eV": 0.45, "onset_of_direct_absorption_at_10_per_μm_eV": 4.29, "direct_absorption_at_589_nm_per_μm": 0, "efficiency_of_an_ideal_solar_cell_0.5_μm_thick_by_direct_absorption_percent": 0.2}, "ground_state": {"method": "r²SCAN+U", "program": "dft", "energy_above_hull_meV_per_atom": 25, "magnetic_order": "antiferromagnetic"}, "notes_on_the_results": {"notes": ["Every transition is moved up by 1.03 eV, which makes the least direct gap 3.42 eV, as in HSE06. That is also its band gap.", "The transition across r²SCAN+U's least direct gap is forbidden or nearly so: its Kane energy 2|p|²/m is under 0.01 eV. The first transition at that point whose mean Kane energy is 1 eV or more lies 2.27 eV higher.", "Direct absorption that is under 1 per μm, but can still matter in a thick piece, begins at the least direct gap of 3.42 eV.", "The polarisations' onsets lie close together: their spread, from where one reaches 1 per μm to where all do, is 0.03 eV.", "Up to 10 eV, the mean ε₂, smoothed, has peaks of 3.3 at 5.1 eV, 3.1 at 6.5 eV and 5.1 at 8.2 eV.", "The order of its spins splits polarisations that the given structure makes alike, so the spread of the onsets is unsure, and the birefringence may owe something to that order."]}, "run_times": {"this_property": ["HSE06 single point with band energies (36 atoms, 45 k-points, bands at 7 k-points, spin-polarised): 2.9 min on 32 vCPUs (AMD EPYC).", "r²SCAN+U single point with independent-particle optics, 2 runs (36 atoms, 96 k-points, spin-polarised): 1.7 min (1 k-point for the optics, 89 empty bands) and 60 min (136 empty bands) on 16 vCPUs (AMD EPYC).", "Together these used 18 vCPU-hours."]}}